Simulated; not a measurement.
{"formula": "Rb2Ba3Cu2Sb2S10", "space_group": "C2/m", "property": "Mössbauer parameters", "of": {"nucleus": "121Sb"}, "method": {"name": "r²SCAN+rVV10", "program": "dft", "known_error": "In our tests its isomer shifts missed 16 measured ones by 0.5 mm/s on average, and its quadrupole couplings missed 83 measured ones of various elements, three of them Sb's, by 10% in the median."}, "notes": ["The parameters are for atoms at rest. Velocities are for the γ ray of 37.13 keV. The coupling is eQVzz, for the ground level's tabulated quadrupole moment Q of −543 mb (Stone, IAEA, INDC(NDS)-0833, 2021).", "The isomer shift is against InSb, from the density at the nucleus by a straight line that is fitted to the measured shifts of 16 sites. In our tests that line put InSb itself at +0.47 mm/s, and not at zero. How well it ranks similar crystals hasn't been tested.", "Spin–orbit coupling is left out, which can move the gradients at and beside Sb. In our tests it moved some heavy elements' by next to nothing, and Bi's in Bi₂Se₃ by over half.", "The remaining notes are on the crystal's structure and ground state.", "r²SCAN+rVV10 puts Cu's and Ag's filled d levels too high, so such a compound's gap is typically 0.6 to 1.1 eV too narrow, and can close."], "structure": {"cell": {"a": 15.878, "b": 7.344, "c": 9.257, "beta": 116}, "sites": [["Rb", "4i", 0.2895, 0, 0.066], ["Ba", "2a", 0, 0, 0], ["Ba", "4i", 0.1664, 0, 0.5098], ["Cu", "4h", 0, 0.2927, 0.5], ["Sb", "4i", 0.4331, 0, 0.7814], ["S", "4i", 0.3825, 0, 0.4919], ["S", "8j", 0.0653, 0.1464, 0.738], ["S", "8j", 0.1698, 0.2551, 0.2198]], "relaxed_in": "r²SCAN+rVV10", "starting_structure": "a calculated one from the Open Quantum Materials Database"}, "values": {"sites": {"Sb": {"isomer_shift_mm_per_s": -2.39, "quadrupole_coupling_mm_per_s": 11.94, "Vzz_1e21_V_per_m2": -27.2, "asymmetry": 0.05, "Vzz_axis": "at 58° to its shortest bond (to S)"}}}, "ground_state": {"method": "r²SCAN+rVV10", "program": "dft", "energy_above_hull_meV_per_atom": 0, "magnetic_order": "none"}, "notes_on_the_results": {"notes": ["By Löwdin's projections, Sb's valence shell holds 1.68 s and 2.61 p electrons, of which the p orbital along the axis of Vzz holds 1.08 electrons, and the two across it 0.76 each on average. These counts move charge from anions to cations, so they compare only between sites with like neighbours, and to about 0.03 electron. In our tests such counts followed large changes of a gradient, but not always those of about 10%. In a few test crystals an s electron was worth about −19 mm/s of shift, and a p electron +1."]}, "run_times": {"this_property": ["r²SCAN+rVV10 single point with electric field gradients (19 atoms, 100 k-points): 14 s on 16 vCPUs (AMD EPYC).", "r²SCAN+rVV10 single point (19 atoms, 100 k-points): 25 s on 16 vCPUs (AMD EPYC).", "Together these used 10 vCPU-minutes."]}}